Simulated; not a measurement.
{"material": "amorphous SiO₂/largely crystalline HfO₂ with an oxide layer of 50% Ra and 50% Zr, at 10.9×10¹⁴ cations/cm²", "family": "thinner and thicker dipole layers between amorphous silica and largely crystalline hafnia", "design": {"dopant": "Ra", "codopant": "Zr", "share": 50, "cations": 12}, "added_cations_1e14_per_cm2": {"Ra": 5.44, "Zr": 5.44}, "method": "Learned potentials made this structure. NEP89 quenched the two films, and PET-MAD relaxed them, and then, with every mass set to 25 u, melted the middle of the stack at 5000 K, held it at 3200 K for 4.5 ps, cooled it to 1400 K in 9 ps and then to 100 K, and relaxed it. r²SCAN at 500 eV (PAW, Γ point, dipole correction) then relaxed it for up to 12 steps, towards 0.12 eV/Å. Atoms tagged 0 stayed where the potentials put them, and those tagged 2 moved as one body. The undoped stacks' and crystalline oxides' values were calculated beforehand in the DFT code, with the same PAW files. A threshold shift is the vacuum step of a blank, which is the same stack with a layer of HfO₂, less this stack's. The blank's layer has as many cations as this one. What HSE06 adds to the blank is taken from a blank with eight. No cell was tested for whether bonds still join the silica to the hafnia.", "check_against_measurements": "At this dose the method failed its check. With La, Al and Y, mean shifts from the blank were 0.37 V off, where predicting no shift gives 0.29, though the three came out in the measured order. From the stack with no layer, which wasn't the check's zero, they were 0.20 V off. The measured values were interpolated or scaled from other doses, and the other elements and quantities are unchecked at this one. No measured shift was compared for Ra. No measured shift was compared for Zr.", "limits": "There is no silicon channel, gate metal or fixed charge, and the layer was put at the interface by hand. The potentials have no explicit long-range electrostatics. PET-MAD's energies favour large dipoles more than r²SCAN's do, so it probably exaggerates differences between layers. The slab's free faces can set its gap. The melt's height is fixed by an assumed volume for each oxide, which the added thickness mostly repeats.", "note": "This is one small glass. Its step scatters from glass to glass by 0.6 to 1.2 V, depending on the layer, so only the mean of many is a prediction. A state's shares are as the DFT code divides it among the atoms, and another division would give other shares.", "zero_of_the_shifts": "The blank only adds HfO₂ to HfO₂, which should shift nothing, yet its vacuum step lies 0.41 ± 0.05 V from that of the stack with no layer, for an unknown cause. So the zero of these shifts is unsure by about that much, and those from the blank were mostly more negative than the measured ones.", "threshold_shift_of_all_cells_V": {"mean": -0.946, "standard_error": 0.072, "cells": 127, "mean_from_the_stack_with_no_layer": -0.534}, "r2SCAN": {"vacuum_step_hafnia_less_silica_eV": -0.758, "slab_gap_eV": 4.228, "highest_filled_state_shares": {"O": 0.95, "Si": 0.0, "Hf": 0.04, "Ra": 0.0, "Zr": 0.01}, "lowest_empty_state_shares": {"O": 0.59, "Si": 0.04, "Hf": 0.03, "Ra": 0.24, "Zr": 0.1}, "threshold_shift_V": -1.789, "largest_force_left_eV_per_angstrom": 0.504, "dopants": {"Ra": {"effective_coordination_number": 5.71, "oxygen_bond_angstrom": 2.767, "share_of_its_oxygens_on_Si": 0.37, "share_of_its_oxygens_on_Hf": 0.5}, "Zr": {"effective_coordination_number": 5.09, "oxygen_bond_angstrom": 2.048, "share_of_its_oxygens_on_Si": 0.21, "share_of_its_oxygens_on_Hf": 0.64}}, "Si_O_Si_bridges": 44, "oxygens_on_one_Si": 8, "O_O_bonds": 0}, "structure_from_the_learned_potentials": {"cell_angstrom": [10.5, 10.5, 31.0], "elements": "O O Si O O O O Si Si O O Si O O O Si O O Si Si Si O O Si O O O Si O O Si Si O O O O O Si Si O O O Si Si O O Si O O Si O O O O O O O O O Si O Si Si O O O O Si Si O O Si Hf O O O Hf Hf O O O Hf O Hf O Hf Hf O O Hf Hf O O O O Hf O O O O Hf Hf O Hf Hf O O O O O O O O O Hf Hf Hf Hf O O O O O Hf O O Hf O O O O Hf O O O Hf Hf O O O Hf O O O O Ra O O Zr O Zr Ra Zr O Zr O Ra O O Ra O O Ra O O O Zr Zr O O Ra O O O", "tags": "100010111010110001101101111100110011101101010001000101011110010100001000112212121111212222222122211212122112112211121222122111111112122211221221111111111111111111111111111111", "positions_angstrom": [[7.605, 2.757, 13.044], [0.514, 7.755, 7.932], [7.578, 5.099, 5.97], [5.448, 2.96, 7.325], [0.35, 7.837, 13.662], [6.96, 9.418, 5.753], [9.193, 9.679, 12.592], [9.461, 6.958, 10.927], [2.726, 0.488, 9.426], [1.35, 4.02, 5.386], [7.906, 5.55, 18.37], [0.034, 3.964, 6.37], [1.454, 1.406, 9.9], [1.99, 3.868, 10.775], [3.249, 5.728, 5.616], [6.077, 6.374, 8.224], [7.47, 6.648, 5.397], [8.05, 7.693, 11.158], [1.302, 2.435, 11.168], [3.808, 7.034, 6.38], [6.822, 2.557, 11.57], [9.654, 5.944, 12.199], [5.039, 7.69, 5.552], [6.798, 3.144, 14.516], [9.729, 6.204, 9.546], [7.824, 10.1, 10.339], [7.563, 2.139, 10.15], [5.238, 4.93, 10.512], [6.71, 7.757, 7.657], [0.316, 5.029, 7.562], [7.877, 0.77, 9.233], [0.144, 8.967, 12.487], [4.504, 6.445, 7.754], [2.979, 3.756, 7.457], [6.34, 4.667, 14.746], [3.285, 10.357, 10.84], [1.75, 6.018, 12.297], [4.164, 3.02, 8.282], [0.394, 6.257, 13.2], [1.294, 10.058, 12.617], [4.05, 3.232, 5.134], [1.881, 6.141, 9.53], [5.555, 2.891, 5.718], [7.868, 9.229, 11.685], [9.461, 0.794, 8.564], [3.743, 1.508, 8.69], [9.966, 0.881, 7.035], [2.412, 1.862, 12.33], [0.534, 10.145, 6.722], [2.902, 4.169, 5.866], [2.411, 9.718, 8.462], [6.088, 6.093, 9.804], [6.595, 4.036, 5.206], [6.174, 4.078, 11.498], [0.008, 2.388, 6.758], [6.336, 10.414, 15.486], [0.131, 8.123, 11.092], [3.945, 5.608, 11.256], [10.403, 2.559, 11.834], [0.559, 6.25, 8.573], [9.084, 4.483, 5.805], [2.733, 0.253, 12.314], [1.488, 8.949, 7.376], [4.554, 3.865, 9.559], [8.576, 0.774, 6.225], [6.12, 1.372, 5.543], [6.996, 5.216, 7.506], [7.029, 0.372, 6.479], [2.343, 5.424, 10.894], [2.605, 8.134, 6.49], [6.599, 0.377, 8.104], [6.583, 7.89, 6.033], [1.918, 8.872, 20.524], [3.119, 8.921, 22.171], [6.56, 5.453, 25.858], [1.641, 0.205, 24.052], [1.931, 1.727, 20.52], [2.752, 8.952, 24.334], [5.074, 5.635, 18.446], [9.418, 3.703, 23.854], [2.013, 5.496, 18.414], [1.844, 5.424, 20.592], [3.044, 6.379, 16.171], [9.519, 3.776, 21.678], [4.118, 1.955, 25.823], [3.57, 6.993, 18.064], [0.165, 0.202, 25.44], [4.171, 0.206, 23.858], [9.366, 1.954, 25.814], [2.755, 1.955, 24.343], [8.002, 5.452, 24.331], [9.365, 5.458, 25.81], [6.561, 8.948, 25.859], [3.083, 1.894, 22.232], [1.309, 1.953, 25.866], [5.416, 0.199, 25.443], [4.168, 3.702, 23.859], [0.649, 7.131, 20.111], [5.597, 1.898, 21.922], [6.887, 3.7, 24.052], [9.737, 7.205, 21.75], [5.415, 7.2, 25.437], [2.969, 3.617, 20.325], [5.416, 3.701, 25.444], [8.004, 1.952, 24.336], [8.26, 5.423, 21.77], [8.277, 2.007, 22.18], [1.638, 3.703, 24.053], [5.821, 3.591, 20.118], [8.339, 8.939, 22.13], [9.415, 7.202, 23.847], [6.888, 0.201, 24.049], [3.075, 5.408, 22.232], [5.693, 8.944, 22.025], [6.984, 1.83, 20.374], [0.163, 3.703, 25.442], [9.802, 6.043, 18.69], [2.752, 5.454, 24.337], [1.308, 5.455, 25.86], [9.42, 0.206, 23.852], [10.354, 6.944, 17.073], [4.166, 7.2, 23.853], [6.56, 1.949, 25.863], [4.566, 0.131, 21.8], [1.426, 2.168, 18.618], [0.683, 0.012, 20.156], [9.747, 0.196, 21.738], [0.355, 5.449, 22.076], [0.378, 8.891, 21.977], [5.552, 5.429, 21.828], [0.093, 4.418, 19.883], [0.163, 7.202, 25.434], [9.491, 1.332, 17.18], [1.635, 7.203, 24.042], [4.118, 8.95, 25.809], [8.002, 8.951, 24.329], [4.456, 3.666, 21.784], [5.86, 0.066, 20.113], [6.886, 7.202, 24.041], [1.31, 8.949, 25.859], [4.603, 7.211, 21.804], [9.367, 8.953, 25.804], [4.116, 5.455, 25.814], [3.223, 0.157, 20.234], [8.716, 7.484, 19.94], [4.257, 10.398, 17.564], [2.206, 3.647, 15.865], [5.4, 2.265, 14.51], [5.63, 0.329, 13.624], [6.45, 1.745, 18.226], [1.343, 5.337, 16.382], [3.779, 4.29, 13.853], [7.202, 8.999, 20.372], [3.239, 7.078, 20.27], [10.06, 2.815, 18.423], [10.119, 4.361, 17.257], [10.205, 2.541, 14.319], [0.404, 5.306, 14.47], [5.976, 7.362, 20.145], [4.191, 3.437, 17.783], [2.384, 8.719, 18.462], [3.713, 10.358, 13.526], [10.458, 9.453, 17.63], [4.925, 8.175, 17.27], [8.559, 3.079, 19.859], [6.641, 9.354, 12.696], [6.661, 5.467, 19.958], [7.513, 0.77, 16.925], [5.726, 1.445, 11.918], [8.454, 0.255, 20.223], [6.903, 6.945, 16.247], [7.715, 9.509, 17.886], [7.803, 2.498, 15.588], [0.3, 2.07, 21.632]]}, "structure_after_r2SCAN": {"cell_angstrom": [10.5, 10.5, 31.0], "elements": "O O Si O O O O Si Si O O Si O O O Si O O Si Si Si O O Si O O O Si O O Si Si O O O O O Si Si O O O Si Si O O Si O O Si O O O O O O O O O Si O Si Si O O O O Si Si O O Si Hf O O O Hf Hf O O O Hf O Hf O Hf Hf O O Hf Hf O O O O Hf O O O O Hf Hf O Hf Hf O O O O O O O O O Hf Hf Hf Hf O O O O O Hf O O Hf O O O O Hf O O O Hf Hf O O O Hf O O O O Ra O O Zr O Zr Ra Zr O Zr O Ra O O Ra O O Ra O O O Zr Zr O O Ra O O O", "tags": "100010111010110001101101111100110011101101010001000101011110010100001000112212121111212222222122211212122112112211121222122111111112122211221221111111111111111111111111111111", "positions_angstrom": [[7.605, 2.364, 12.919], [0.514, 7.755, 7.932], [7.578, 5.099, 5.97], [5.448, 2.96, 7.325], [0.389, 7.672, 13.669], [6.96, 9.418, 5.753], [9.127, 9.493, 12.645], [9.465, 6.85, 10.954], [2.711, 0.489, 9.42], [1.35, 4.02, 5.386], [8.31, 4.448, 18.311], [0.034, 3.964, 6.37], [1.421, 1.401, 9.81], [2.084, 3.816, 10.642], [3.249, 5.728, 5.616], [6.077, 6.374, 8.224], [7.47, 6.648, 5.397], [8.041, 7.565, 11.168], [1.267, 2.462, 11.055], [3.808, 7.034, 6.38], [6.729, 2.426, 11.526], [9.686, 5.839, 12.213], [5.039, 7.69, 5.552], [6.982, 2.774, 14.448], [9.737, 6.159, 9.539], [7.966, 9.962, 10.255], [7.492, 2.01, 10.129], [5.311, 4.891, 10.511], [6.71, 7.757, 7.657], [0.316, 5.029, 7.562], [7.893, 0.693, 9.228], [0.108, 8.829, 12.53], [4.504, 6.445, 7.754], [2.979, 3.756, 7.457], [6.717, 4.325, 14.616], [3.196, 10.317, 10.832], [1.802, 5.899, 12.268], [4.164, 3.02, 8.282], [0.463, 6.074, 13.198], [1.188, 9.999, 12.641], [4.05, 3.232, 5.134], [1.896, 6.137, 9.515], [5.555, 2.891, 5.718], [7.858, 9.122, 11.623], [9.461, 0.794, 8.564], [3.743, 1.508, 8.69], [9.966, 0.881, 7.035], [2.267, 1.818, 12.266], [0.534, 10.145, 6.722], [2.902, 4.169, 5.866], [2.411, 9.718, 8.462], [6.125, 6.075, 9.794], [6.595, 4.036, 5.206], [6.238, 4.017, 11.491], [0.008, 2.388, 6.758], [6.274, 10.104, 15.296], [0.115, 8.035, 11.111], [3.998, 5.564, 11.215], [10.361, 2.692, 11.658], [0.559, 6.25, 8.573], [9.084, 4.483, 5.805], [2.618, 0.222, 12.294], [1.488, 8.949, 7.376], [4.638, 3.852, 9.527], [8.576, 0.774, 6.225], [6.12, 1.372, 5.543], [6.996, 5.216, 7.506], [7.029, 0.372, 6.479], [2.399, 5.37, 10.853], [2.605, 8.134, 6.49], [6.599, 0.377, 8.104], [6.583, 7.89, 6.033], [2.374, 7.668, 20.42], [3.626, 7.666, 22.073], [7.144, 4.187, 25.792], [2.225, -1.061, 23.986], [2.393, 0.527, 20.409], [3.336, 7.686, 24.268], [5.312, 4.348, 18.248], [10.002, 2.438, 23.788], [2.422, 4.411, 18.222], [2.356, 4.219, 20.449], [3.285, 5.638, 16.021], [10.032, 2.556, 21.614], [4.702, 0.689, 25.757], [4.004, 5.938, 17.892], [0.75, -1.064, 25.374], [4.755, -1.06, 23.792], [9.95, 0.689, 25.748], [3.339, 0.689, 24.277], [8.586, 4.186, 24.265], [9.949, 4.192, 25.744], [7.145, 7.682, 25.793], [3.608, 0.644, 22.135], [1.893, 0.687, 25.801], [6.0, -1.067, 25.378], [4.752, 2.436, 23.793], [1.123, 5.936, 20.065], [6.126, 0.635, 21.82], [7.471, 2.434, 23.986], [10.285, 5.941, 21.743], [5.999, 5.934, 25.371], [3.409, 2.394, 20.214], [6.0, 2.435, 25.378], [8.588, 0.686, 24.27], [8.885, 4.179, 22.012], [8.828, 0.721, 22.09], [2.222, 2.437, 23.987], [6.225, 2.251, 19.948], [8.875, 7.698, 22.165], [10.0, 5.936, 23.781], [7.472, -1.065, 23.983], [3.632, 4.191, 22.128], [6.181, 7.668, 22.067], [7.484, 0.556, 20.218], [0.747, 2.437, 25.376], [10.189, 5.002, 18.691], [3.336, 4.189, 24.271], [1.892, 4.189, 25.795], [10.004, -1.059, 23.786], [10.629, 6.084, 17.15], [4.75, 5.934, 23.787], [7.145, 0.683, 25.797], [5.038, -1.097, 21.726], [1.826, 0.988, 18.478], [1.143, -1.175, 20.061], [10.231, -1.019, 21.63], [0.96, 4.19, 21.98], [0.88, 7.691, 21.903], [6.064, 4.146, 21.592], [0.507, 3.312, 19.774], [0.747, 5.936, 25.368], [9.953, 0.602, 16.76], [2.219, 5.937, 23.976], [4.702, 7.685, 25.743], [8.586, 7.686, 24.263], [4.965, 2.389, 21.651], [6.342, -1.251, 20.074], [7.47, 5.936, 23.976], [1.894, 7.684, 25.793], [5.055, 5.913, 21.703], [9.951, 7.687, 25.738], [4.7, 4.189, 25.748], [3.685, -1.04, 20.178], [9.138, 6.257, 20.027], [4.983, 9.268, 17.728], [2.31, 3.016, 15.472], [5.497, 2.066, 14.524], [5.543, 0.193, 13.541], [7.088, 0.504, 18.151], [1.557, 4.638, 16.259], [4.072, 4.23, 13.789], [7.636, 7.679, 20.555], [3.696, 5.864, 20.153], [10.505, 1.809, 18.241], [10.534, 3.452, 17.168], [10.406, 2.147, 14.177], [0.516, 5.076, 14.429], [6.365, 6.154, 20.051], [4.131, 2.29, 17.332], [2.865, 7.582, 18.385], [3.592, 10.331, 13.503], [11.059, 8.684, 17.298], [5.505, 6.959, 17.206], [9.103, 1.785, 19.775], [6.535, 9.337, 12.45], [6.805, 4.194, 19.547], [7.946, 0.06, 16.448], [5.509, 1.464, 11.853], [8.886, -1.123, 20.138], [7.756, 6.191, 16.102], [8.48, 8.711, 16.729], [7.999, 1.998, 15.423], [0.837, 0.86, 21.59]]}, "run_times": ["melt and quench of 2 cells with the learned potential PET-MAD, 64 runs (174 atoms): 2,303 to 6,166 s each on 4 vCPUs (AMD EPYC, Intel Xeon).", "r²SCAN relaxation, 127 runs (174 atoms): 258 to 2,136 s each on 16 vCPUs (AMD EPYC, Intel Xeon).", "HSE06 single point, 4 runs (174 atoms): 678 to 1,135 s each on 16 vCPUs (AMD EPYC)."]}